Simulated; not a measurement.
{"formula": "PrRhSi2", "space_group": "Cmcm", "property": "optical response and colour of a metal", "method": {"name": "r²SCAN", "program": "our DFT code", "known_error": "In our tests on 21 metals, its reflectance near 633 nm missed the measured one by 4 percentage points in the median, but by 19 to 28 in copper, TiN and AuAl₂, and in an earlier test by 38 in VN."}, "notes": ["The spectrum is that of independent particles, without local fields or spin–orbit coupling. The free electrons' damping isn't calculated, but taken as 0.1 eV. The transitions between bands are smeared by 0.1 eV, and their lifetimes, which would smooth peaks and dips, are left out.", "A reflectance is a flat surface's at normal incidence, and the colour is that of its mirror reflection in daylight. They and ε are means over polarisations. The film is free-standing and has that mean ε, and the sunlight is AM1.5G. The sphere is far smaller than the wavelength, and a value for a range is a mean over photon energy.", "The 4f electrons of Pr are held in the core, so every transition from or to them is missing.", "The lowest plasmon is taken as the first energy at which ε₁ rises through zero with an ε₂ under 2, or under 5 if that zero is sharp. The strongest peak of energy loss can lie far higher. Over 8 eV ε₁ often grazes zero, so the plasmon can be many eV wide, and another zero could have counted. Its energy hasn't been tested against measurement.", "The remaining notes are on the crystal's structure and ground state.", "Pr is calculated as trivalent, with its 4f electrons held in the core, so their moment and levels are left out. Its PAW file is pslibrary's, regenerated with an added f projector that was set by agreement with VASP."], "structure": {"cell": {"a": 4.293, "b": 16.811, "c": 4.184}, "sites": [["Pr", "4c", 0, 0.1056, 0.25], ["Rh", "4c", 0, 0.3194, 0.25], ["Si", "4c", 0, 0.4597, 0.25], ["Si", "4c", 0, 0.7507, 0.25]], "relaxed_in": "r²SCAN", "starting_structure": "a calculated one from the Materials Project"}, "values": {"unscreened_plasma_energy_of_free_electrons_eV": 4.86, "least_unscreened_plasma_energy_over_polarisations_eV": 2.99, "polarisation_of_plasmon_and_onset": "along c", "lowest_plasmon_eV": 16.07, "interband_onset_eV": null, "reflectance_percent": {"450 nm": 41, "550 nm": 46, "633 nm": 45, "650 nm": 45}, "permittivity_at_633_nm": {"ε1": 2.5, "ε2": 13}, "interband_ε2": {"0.5 eV": 45, "0.75 eV": 29, "1 eV": 23, "1.25 eV": 17, "1.5 eV": 12, "2 eV": 13, "3 eV": 11, "5 eV": 8.4}, "colour_CIELAB": {"L*": 73, "a*": -3, "b*": 5, "C*": 5}, "sunlight_absorbed_by_an_opaque_piece_percent": 45, "daylight_through_a_10_nm_film_percent": 32, "width_of_hyperbolic_range_eV": 0.0, "absorption_of_a_small_sphere_in_water_um2_per_um3": {"400 to 700 nm": 18, "700 to 1350 nm": 8.1}, "mean_interband_ε2_from_800_to_2500_nm": 23}, "ground_state": {"method": "r²SCAN", "program": "our DFT code", "energy_above_hull_meV_per_atom": 1, "magnetic_order_without_4f_moments": "none"}, "notes_on_the_results": {"notes": ["The free electrons' plasma energy is 4.86 eV (5.2 along a, 3.0 along b and 5.9 along c). The plasmon is given for light polarised along c, where the crystal conducts best. That polarisation's ε₁ first rises through zero at 2.12 eV, but with an ε₂ of 11 that is too damped to count as a plasmon. The lowest zero that is sharp, or has little loss, is the plasmon at 16.07 eV.", "For light polarised along c, the ε₂ of the transitions between bands is already over 1 at 0.3 eV, the lowest energy that is looked at, so no onset is given. A clear window, in which it stays under 1 just above the plasmon, is looked for only where the plasmon lies under 5 eV.", "At 633 nm, by axis, ε is 2.2 + 13i along a, 7.2 + 14i along b and −2.0 + 12i along c. Depending on the polarisation, it reflects 44% along a, 43% along b and 48% along c, a contrast of 6 points by the unrounded values.", "The absorption of a small sphere of it in water has no strong, clear peak between 0.5 and 5 eV, but rises to 50 μm² per μm³ by 5 eV. The sphere's plasmon needs ε₁ near −3.5 and a small ε₂.", "From 3.73 eV to 7.03 eV, ε₁ is negative for one polarisation and positive for another, and that is the widest of several such stretches. But to count as hyperbolic it has to be larger in size than ε₂ in both, and no such range is 0.05 eV wide. Within that stretch it comes nearest at 5.57 eV, where ε is 1.5 + 9.5i along a, −1.4 + 8.7i along b and 0.05 + 7.5i along c."]}, "run_times": {"this_property": ["Our DFT code, r²SCAN single point with independent-particle optics (8 atoms, 384 k-points, 65 empty bands): 11 min on 4 vCPUs (AMD EPYC)."]}}